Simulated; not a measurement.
{"formula": "C16H20Cl2NiO10", "space_group": "P-1", "property": "band gap and magnetic moments under pressure", "method": {"name": "r²SCAN+rVV10, from cells of slightly less and more volume with the shape and atoms relaxed, at 0 K", "program": "dft", "known_error": "In our tests of r²SCAN on nine mostly stiff crystals without moments, the gap's dE/d ln V was on average 1.0 eV from the measured one and its dE/dP 7 meV per GPa, though a soft crystal's error per GPa can be many times that, and those tests say nothing of a magnet's slopes."}, "notes": ["Its molecules, chains or layers are only weakly bound to one another, so the modulus, and any slope per GPa, is rough.", "The remaining notes are on the crystal's structure and ground state.", "Without a U, the gap in r²SCAN+rVV10 of a compound with moments on an open d shell can be several times too narrow.", "r²SCAN+rVV10 can choose the wrong magnetic order, or give one to a crystal that really has none."], "caution": "Some of these results are doubtful; see the notes after them.", "values": {"gap_slope_with_pressure_meV_per_GPa": 79.5, "gap_slope_with_log_volume_eV": -1.06, "least_direct_gap_slope_with_log_volume_eV": -0.95, "log_moment_slope_with_log_volume": null, "hydrostatic_bulk_modulus_GPa": 13.4}, "structure": {"cell": {"a": 4.825, "b": 5.531, "c": 18.029, "alpha": 95.65, "beta": 91.36, "gamma": 94.93}, "sites": [["Ni", "1a", 0, 0, 0], ["H", "2i", 0.1308, 0.5325, 0.4171], ["H", "2i", 0.1682, 0.1963, 0.6671], ["H", "2i", 0.1568, 0.8205, 0.2287], ["H", "2i", 0.1901, 0.7446, 0.0995], ["H", "2i", 0.1731, 0.5808, 0.7489], ["H", "2i", 0.2428, 0.3876, 0.0471], ["H", "2i", 0.4065, 0.9803, 0.1029], ["H", "2i", 0.4122, 0.4552, 0.8084], ["H", "2i", 0.4437, 0.2719, 0.9861], ["H", "2i", 0.4519, 0.5536, 0.3139], ["C", "2i", 0.032, 0.033, 0.672], ["C", "2i", 0.0386, 0.8324, 0.6194], ["C", "2i", 0.1355, 0.3776, 0.3755], ["C", "2i", 0.123, 0.6721, 0.8654], ["C", "2i", 0.1502, 0.9764, 0.27], ["C", "2i", 0.319, 0.3877, 0.3173], ["C", "2i", 0.3054, 0.618, 0.7996], ["C", "2i", 0.3274, 0.1869, 0.2645], ["O", "2i", 0.0955, 0.4672, 0.1315], ["O", "2i", 0.2047, 0.8513, 0.9116], ["O", "2i", 0.2832, 0.8655, 0.0699], ["O", "2i", 0.2531, 0.3109, 0.9956], ["O", "2i", 0.4996, 0.1781, 0.2058], ["Cl", "2i", 0.2674, 0.8487, 0.5469]], "relaxed_in": "r²SCAN+rVV10", "starting_structure": "a measured one from the Crystallography Open Database"}, "ground_state": {"method": "r²SCAN+rVV10", "program": "dft", "energy_above_hull_meV_per_atom": 202, "band_gap_eV": 3.38, "magnetic_order": "ferromagnetic", "kind_of_order_is_decided_in_this_method": false}, "notes_on_the_results": {"notes": ["With 2% less and more volume (steps of 0.02 in ln V), and the shape and atoms relaxed, in the same magnetic order, the pressure changes by +0.29 and −0.24 GPa, which is a bulk modulus of 13.4 GPa. Each 1% of volume changes a by 0.17%, b by 0.51% and c by 0.37%, and the angles too.", "The r²SCAN+rVV10 gap changes by +24 meV when squeezed and by −19 meV when stretched, so dE/d ln V is −1.06 eV and dE/dP is 79.5 meV per GPa.", "The least direct gap changes by +22 meV when squeezed and by −16 meV when stretched, so its dE/d ln V is −0.95 eV and its dE/dP is 71.3 meV per GPa.", "The moments are too weak for a slope, at 0.043 μB per atom. From the squeezed cell to the stretched one, the integral of the spin density's size is 0.043, 0.043 and 0.043 μB per atom.", "A slope of under 1 eV in the volume is within the method's error, so even its sign is unsure.", "The remaining notes are on the crystal's structure and ground state.", "Its volume ends 7% smaller than in the measured structure from which it began. The calculation leaves out thermal and zero-point expansion.", "The magnetic order is undecided, since the lowest states are too close to rank with confidence."]}, "run_times": {"this_property": ["r²SCAN+rVV10 relaxation in a fixed cell, 11 runs (49 atoms, 84 k-points, spin-polarised): from 53 s (6 steps) to 5.8 min (10 steps) on 16 vCPUs, summing to 34 min.", "r²SCAN+rVV10 single point with band energies, 3 runs (49 atoms, 84 k-points, bands at 50 k-points, spin-polarised): 61 to 74 s each on 16 vCPUs (Intel Xeon), summing to 3.5 min.", "Together these used 10 vCPU-hours."]}}